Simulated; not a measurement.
{"formula": "Ag4(SO4)Te", "space_group": "P2_13", "property": "elastic stiffness", "method": {"name": "r²SCAN, from the stresses under strains of about 1% with the atoms relaxed, at 0 K", "program": "dft", "known_error": "In our tests of r²SCAN on semiconductors and insulators without moments, the bulk modulus was typically 6% from the measured one (167 crystals), and the shear modulus 4%, mostly too high (57)."}, "notes": ["The constants are the independent ones, in Voigt's notation.", "The first three moduli are a polycrystal's, as Hill's means of Reuss's and Voigt's bounds, and they give the sound speeds and the Debye temperature. The hydrostatic bulk modulus is a single crystal's, in the limit of zero pressure. The minimum conductivity is Cahill's estimate of what vibrations alone would carry in the same solid fully disordered, at high temperature, and isn't the crystal's.", "An elastically stable crystal can still have unstable vibrations.", "The values leave out spin–orbit coupling.", "The remaining notes are on the crystal's structure and ground state.", "A crystal with this formula and space group has been made, but this one began from another, predicted structure, and needn't have the same arrangement of atoms.", "r²SCAN puts Cu's and Ag's filled d levels too high, so such a compound's gap is typically 0.8 to 1.5 eV too narrow, and can close."], "structure": {"cell": {"a": 8.741}, "sites": [["Ag", "4a", 0.2593, 0.2593, 0.2593], ["Ag", "12b", 0.0418, 0.6524, 0.2756], ["Te", "4a", 0.5709, 0.5709, 0.5709], ["S", "4a", 0.8763, 0.8763, 0.8763], ["O", "4a", 0.9731, 0.9731, 0.9731], ["O", "12b", 0.0299, 0.2627, 0.7106]], "relaxed_in": "r²SCAN", "starting_structure": "a calculated one from the Open Quantum Materials Database"}, "values": {"bulk_modulus_GPa": 43.8, "shear_modulus_GPa": 16.0, "young_modulus_GPa": 42.7, "poisson_ratio": 0.34, "elastically_stable": true, "elastic_constants_GPa": {"C11": 67.2, "C12": 32.2, "C44": 15.0}, "density_g_per_cm3": 6.51, "hydrostatic_bulk_modulus_GPa": 43.8, "bulk_modulus_bounds_GPa": [43.8, 43.8], "shear_modulus_bounds_GPa": [15.9, 16.0], "universal_anisotropy_index": 0.03, "bulk_over_shear_modulus": 2.75, "young_moduli_along_x_y_z_GPa": [46.3, 46.3, 46.3], "linear_compressibilities_along_x_y_z_per_TPa": [7.6, 7.6, 7.6], "longitudinal_sound_speed_km_per_s": 3.16, "transverse_sound_speed_km_per_s": 1.56, "mean_sound_speed_km_per_s": 1.76, "debye_temperature_K": 205, "minimum_lattice_thermal_conductivity_W_per_m_K": 0.54}, "ground_state": {"method": "r²SCAN", "program": "dft", "energy_above_hull_meV_per_atom": 0, "magnetic_order": "none"}, "run_times": {"this_property": ["r²SCAN relaxation in a fixed cell for the elastic constants, 3 runs (40 atoms, 32 k-points): from 25 s (4 steps) to 83 s (6 steps) on 16 vCPUs (AMD EPYC), summing to 3.1 min."]}}